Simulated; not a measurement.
{"formula": "C4H12F6N2Si", "space_group": "C2/c", "property": "Bader charges", "method": {"name": "r²SCAN+rVV10, with Bader's analysis of the density", "program": "our DFT code", "known_error": "In our tests on over 100 crystals, our DFT code's and VASP's mean charges of an element differed by 0.01 e in the median, and by about 0.3 e at most, in perchlorates, where our DFT code's match a calculation with all the electrons."}, "notes": ["Sites are numbered by element in the order of the structure's list, and are given only where an element's atoms differ by 0.05 e or more.", "A Bader charge is not an oxidation state: in a salt it's usually smaller, and in an alloy it also counts how the atoms share the space.", "Our own script averages the atoms' charges, and gives any maximum of the density on a bond between two like atoms of a non-metal or metalloid to those atoms.", "The remaining notes are on the crystal's structure and ground state.", "In a crystal of molecules, the gap in r²SCAN+rVV10 was typically 35 to 45% narrower than by G₀W₀ in our tests."], "values": {"mean_charges_e": {"N": -1.11, "H": 0.24, "Si": 3.41, "C": 0.29, "F": -0.87}, "charges_of_unlike_sites_e": {"H1": 0.1, "H2": 0.1, "H3": 0.51, "H4": 0.11, "H5": 0.11, "H6": 0.51}, "mean_basin_volumes_Å3": {"N": 10.5, "H": 4.7, "Si": 2.3, "C": 7.8, "F": 14.9}}, "structure": {"cell": {"a": 10.642, "b": 7.139, "c": 11.061, "beta": 98.8}, "sites": [["N", "8f", 0.2249, 0.1275, 0.3975], ["H", "8f", 0.0648, 0.2663, 0.4407], ["H", "8f", 0.1221, 0.3533, 0.3089], ["H", "8f", 0.1695, 0.026, 0.35], ["H", "8f", 0.1708, 0.4287, 0.988], ["H", "8f", 0.1877, 0.0114, 0.5618], ["H", "8f", 0.1986, 0.3497, 0.6475], ["Si", "4e", 0, 0.7773, 0.25], ["C", "8f", 0.1497, 0.3028, 0.4019], ["C", "8f", 0.2286, 0.4486, 0.4781], ["F", "8f", 0.0173, 0.0541, 0.6466], ["F", "8f", 0.0236, 0.3896, 0.6473], ["F", "8f", 0.1603, 0.2227, 0.7995]], "relaxed_in": "r²SCAN+rVV10", "starting_structure": "a measured one from the Crystallography Open Database"}, "ground_state": {"method": "r²SCAN+rVV10", "program": "our DFT code", "energy_above_hull_meV_per_atom": 91, "magnetic_order": "none"}, "notes_on_the_results": {"notes": ["The basins leave out 4% of the cell, where the density is under 0.001 electrons per bohr³.", "The remaining notes are on the crystal's structure and ground state.", "Its volume ends 6% smaller than in the measured structure from which it began. The calculation leaves out thermal and zero-point expansion."]}, "run_times": {"this_property": ["Our DFT code, r²SCAN+rVV10 single point with Bader charges (50 atoms, 108 k-points): 35 s on 16 vCPUs (Intel Xeon)."]}}